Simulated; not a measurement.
{"title": "HCl breaking its H–Cl bond, on bare C54-TiSi₂(001)", "sort": "an etchant's dissociation", "process": "chemical etching, by neutral molecules or atoms in a vacuum, with no ions, light or solvent", "equation": "the surface + HCl(g) → Cl (on 1 Ti) + H (on 1 Si and 1 Ti)", "notation": "A star marks an atom that is bound to the rest of the solid, a dot a dangling bond, and (g) one molecule or atom in the gas.", "surface": "bare C54-TiSi₂(001).", "molecules": ["HCl, hydrogen chloride"], "series": [{"series": "A molecule breaks one of its bonds on a bare surface (the surface: bare C54-TiSi₂(001))", "what_changes": "the etchant", "here": "HCl"}, {"series": "A molecule breaks one of its bonds on a bare surface (the etchant: HCl)", "what_changes": "the surface and its site", "here": "bare C54-TiSi₂(001)"}], "method": {"slab": "The slab was cut from the bulk crystal, with 4 atomic layers. The lowest 2 are held at the bulk's places. For this record DFT relaxed all but the 48 held atoms of the slab's 96 (Ti₃₂Si₆₄), in a periodic cell of 12.55 by 12.62 Å at 98° (1.57 nm²) that is 22.5 Å high.", "dft": "Plane-wave PAW DFT, with a cutoff of 510 eV (around which the plane waves fade out), a 3×3 mesh of k-points centred on Γ, Gaussian smearing of 0.2 eV and a dipole correction. Each gas is one molecule in a box, at the same cutoff. Structures were converged on r²SCAN+rVV10's own forces, to 0.03 eV/Å unless a doubt says otherwise, by our optimiser, in which a learned potential only chooses the next point. Each energy is then a single point with a search for lower electronic states, magnetic ones included. The values in rev-vdW-DF2 and RPBE are such single points on r²SCAN+rVV10's structures, and not those methods' own minima or saddles. RPBE has no dispersion term, so can put a state that dispersion binds, as it does a large adsorbed molecule, far too high. The values on a finer k-mesh are single points on the same structures.", "search": "Paths were searched with the potential PET-MAD (PET-MAD-S 1.6, learned from r²SCAN without spin), with D3(BJ) added. From 14 choices of reacting atoms it relaxed 80 poses with the bonds half made, tried to climb from 16 of them to saddles, and drove the bonds from 10 other starts, and found 10 paths, repeats included. The choices were of these sorts: with Cl drawn to Si and H to Si; with Cl drawn to Ti and H to Si; with Cl drawn to Si and H to Ti. 3 of the lowest paths were then tried in DFT. The record gives one that runs downhill from the gas if there is one, and otherwise the lowest, preferring those without side reactions. Each saddle has a negative curvature in DFT, and was followed down on both sides. A lower path, or another reaction altogether, may exist. Any barrier between the gas and the path's start wasn't searched for in DFT. Beside those counts, a second search from 40 new starts, with another learned potential, offered DFT two further paths. The path that is given came from it. The lowest product was sought from poses of the whole gas, and then by 393 relaxations in another learned potential, with the fragments set down at random sites or as in like cases' products. DFT relaxed 6 of the forms that those searches gave. The times that are listed leave out those searches' runs on the potentials.", "zero_point_terms": "They are harmonic, from the vibrations of 6 atoms at and around the reacting bonds, with all the others held.", "warnings": "The optimiser's points go through the program's interface for dynamics, which can warn of a trajectory's energy whenever the search jumps to an unrelated structure. A real change of electronic state at a given structure shows against its single point, and is then listed as a doubt."}, "known_errors": ["This sort of step hasn't been checked against measurements. Where 17 saddles from the same search were set against experiments, mostly for small molecules on silicon and metals, r²SCAN+rVV10's energy from the gas was off by 0.38 eV on average (70% of their mean size), and too low in 16. In a related check of 14 measured bonds of H, O, Cl and I atoms to metals, r²SCAN+rVV10 overbound by a mean 12% (28% in the four with a halogen), where RPBE erred by 5%.", "In a random 44 steps with a whole barrier, a harder search from another seed moved that by a mean 0.04 eV (3%), and lowered no highest saddle by over 0.05 eV, but in two it found only a barrier 0.3 or 0.5 eV (5 or 48%) higher. Of eight with a partial or stray path, it lowered one by 1.05 eV (75% of those barriers' mean). Of 11 with no barrier, it gave a saddle in one. ", "Energies are electronic ones, extrapolated to no smearing, with no zero-point, thermal or entropy terms and no spin–orbit coupling. They hold for this slab and coverage, and the slab's size wasn't varied for this case."], "doubts": ["Some of these results are doubtful; see the notes after them."], "reacting_bonds": {"mechanism_searched": "One H–Cl bond parts. The halves were drawn towards open atoms of the surface, but are free to end anywhere, or to part further.", "site_and_mechanism": "with Cl drawn to Si and H to Si", "bonds_to_break": ["Cl97–H98"], "pairs_that_the_search_drew_together": ["Si85–Cl97", "Si91–H98"]}, "outcome": "One saddle was found on the path. The lowest product found is another form of Cl (on 1 Ti) + H (on 1 Si and 1 Ti).", "values": [{"quantity": "barrier", "definition": "The energy of the saddle less that of the path's start.", "eV": {"r²SCAN+rVV10": 0.01, "rev-vdW-DF2": 0.01, "RPBE": 0.01, "r²SCAN+rVV10 on a finer k-mesh": 0.01}, "agreement": "The slab's 2 methods with dispersion span 0.00 eV.", "zero_point_term_to_add_eV": {"r²SCAN+rVV10": -0.03}}, {"quantity": "saddle's energy from the gas", "definition": "The energy of the saddle less that of the reactants apart. It's negative where the saddle lies below the gas's level.", "eV": {"r²SCAN+rVV10": -0.53, "rev-vdW-DF2": -0.5, "RPBE": -0.09, "r²SCAN+rVV10 on a finer k-mesh": -0.53}, "agreement": "The slab's 2 methods with dispersion agree on the sign, and span 0.03 eV, or 6% of r²SCAN+rVV10's value. RPBE, without dispersion, has the same sign as r²SCAN+rVV10.", "zero_point_term_to_add_eV": {"r²SCAN+rVV10": 0.01}}, {"quantity": "reverse barrier", "definition": "The energy of the saddle less that of the path's end.", "eV": {"r²SCAN+rVV10": 1.51, "rev-vdW-DF2": 1.42, "RPBE": 1.35, "r²SCAN+rVV10 on a finer k-mesh": 1.5}, "agreement": "The slab's 2 methods with dispersion span 0.09 eV, or 6% of r²SCAN+rVV10's value.", "zero_point_term_to_add_eV": {"r²SCAN+rVV10": -0.03}}, {"quantity": "adsorption energy", "definition": "The energy of the path's start less that of the reactants apart. It's negative where the gas binds, before it reacts. Only places near the reacting sites were searched.", "eV": {"r²SCAN+rVV10": -0.54, "rev-vdW-DF2": -0.51, "RPBE": -0.09, "r²SCAN+rVV10 on a finer k-mesh": -0.54}, "agreement": "The slab's 2 methods with dispersion agree on the sign, and span 0.03 eV, or 6% of r²SCAN+rVV10's value. RPBE, without dispersion, has the same sign as r²SCAN+rVV10.", "zero_point_term_to_add_eV": {"r²SCAN+rVV10": 0.03}}, {"quantity": "reaction energy", "definition": "The energy of the path's end less that of the reactants apart. It's negative where the step releases energy. The product is the minimum in which this path ends, and may not be the lowest.", "eV": {"r²SCAN+rVV10": -2.04, "rev-vdW-DF2": -1.92, "RPBE": -1.44, "r²SCAN+rVV10 on a finer k-mesh": -2.03}, "agreement": "The slab's 2 methods with dispersion agree on the sign, and span 0.12 eV, or 6% of r²SCAN+rVV10's value. RPBE, without dispersion, has the same sign as r²SCAN+rVV10.", "zero_point_term_to_add_eV": {"r²SCAN+rVV10": 0.04}}, {"quantity": "reaction energy to the lowest product found", "definition": "The energy of the same bond's splitting, to the lowest product of a separate search over sites and conformers, which a learned potential proposed and DFT relaxed. No path to that product was calculated. This case's series take this value. In it Cl97 is bonded to Ti73; H98 is bonded to Si93 and Ti77. The lowest product also has Si85–Si91 and Si87–Si92 formed, which its energy includes.", "eV": {"r²SCAN+rVV10": -2.36, "rev-vdW-DF2": -2.24, "RPBE": -1.74, "r²SCAN+rVV10 on a finer k-mesh": -2.36}, "agreement": "The slab's 2 methods with dispersion agree on the sign, and span 0.12 eV, or 5% of r²SCAN+rVV10's value. RPBE, without dispersion, has the same sign as r²SCAN+rVV10."}], "rate_constants": {"about": "log₁₀ of rates in s⁻¹ over one saddle at one site, by harmonic transition-state theory. Each takes its method's energies, and r²SCAN+rVV10's quantum vibrations of the atoms that the zero-point terms cover, with those under 50 cm⁻¹ raised to that. The spread is that of the methods with dispersion. It isn't the whole error, since tunnelling, other paths, anharmonic motion and the other atoms' entropy are left out. None is given where a barrier is too low for the theory, or from a molecule that the method binds by under 3kT. They haven't been checked against measurements, and aren't rates of growth or etching.", "tables": [{"of": "Backwards from the path's end over the saddle.", "rates": [{"celsius": 25, "log10_per_second": {"r²SCAN+rVV10": -11.6, "rev-vdW-DF2": -10.1, "RPBE": -9.0}, "spread_in_decades": 1.5}, {"celsius": 250, "log10_per_second": {"r²SCAN+rVV10": -0.5, "rev-vdW-DF2": 0.4, "RPBE": 1.0}, "spread_in_decades": 0.9}, {"celsius": 600, "log10_per_second": {"r²SCAN+rVV10": 5.4, "rev-vdW-DF2": 5.9, "RPBE": 6.3}, "spread_in_decades": 0.5}]}]}, "notes": ["In the potential, 10 of the 10 paths that were found reached the product with no saddle."], "states": {"about": "All of these are r²SCAN+rVV10's, unless a key names another method. An atom's number is its place in the cell, and a bonded neighbour is any atom within about 1.3 times the sum of the covalent radii, which at a saddle can be a mere contact. Energies count from the surface before the step, with any arriving gas far away. An imaginary wavenumber is from DFT's curvature along a direction that the optimiser's model gave, so its size is a lower limit. Stiff vibrations are the harmonic ones above 1300 cm⁻¹, of the atoms around the reacting bonds alone. Bader's charges are left out where their basins were doubtful, and on a slab with covalent bonds between like atoms, where their signs can mislead. Löwdin's are on another scale, and are too positive by the electrons that their orbitals miss, as their mean shows. Where a molecule has no bound empty level, its LUMO is a state of its box. The dipole is the whole cell's, and is positive where its positive end is on top.", "in_order": [{"state": "the surface before the step", "is": "a minimum", "bonded_neighbours_Å": {"Si85": "Si62 2.43, Si89 2.51, Si94 2.72, Ti78 2.58, Ti53 2.61, Ti77 2.77, Ti75 2.86", "Si91": "Si67 2.43, Si87 2.51, Si84 2.72, Ti76 2.58, Ti53 2.61, Ti75 2.77, Ti77 2.86"}, "loewdin_charges_e": {"Si85": -0.21, "Si91": -0.21, "mean of all atoms": 0.08}, "work_function_eV": 3.84, "dipole_e_Å": 0.05}, {"state": "the arriving gas", "is": "a molecule of HCl", "lengths_Å": {"Cl97–H98": 1.28}, "stiff_vibrations_per_cm": [2972], "bonded_neighbours_Å": {"Cl97": "H98 1.28", "H98": "Cl97 1.28"}, "loewdin_charges_e": {"Cl97": -0.19, "H98": 0.28, "mean of all atoms": 0.05}, "homo_lumo_gap_eV": {"r²SCAN+rVV10": 7.77}}, {"state": "the path's start", "is": "a minimum", "energy_eV": -0.54, "lengths_Å": {"Cl97–H98": 1.29, "Si85–Cl97": 3.96, "Si91–H98": 3.51}, "stiff_vibrations_per_cm": [2792], "bonded_neighbours_Å": {"Si85": "Si62 2.43, Si89 2.53, Si94 2.70, Ti78 2.59, Ti53 2.61, Ti77 2.75, Ti75 2.89", "Si91": "Si67 2.42, Si87 2.51, Si84 2.73, Ti76 2.59, Ti53 2.60, Ti75 2.80, Ti77 2.85", "Cl97": "H98 1.29, Ti75 2.65", "H98": "Cl97 1.29"}, "loewdin_charges_e": {"Si85": -0.24, "Si91": -0.22, "Cl97": -0.06, "H98": 0.27, "mean of all atoms": 0.07}, "work_function_eV": 3.61, "dipole_e_Å": 0.25, "other_bonds_since_the_reactants": "Ti75–Cl97 formed"}, {"state": "the saddle", "is": "a saddle", "energy_eV": -0.53, "lengths_Å": {"Cl97–H98": 1.3, "Si85–Cl97": 3.91, "Si91–H98": 2.84}, "imaginary_wavenumber_per_cm": 145, "stiff_vibrations_per_cm": [2615], "bonded_neighbours_Å": {"Si85": "Si62 2.42, Si89 2.52, Si94 2.71, Ti78 2.59, Ti53 2.60, Ti77 2.75, Ti75 2.90", "Si91": "Si67 2.44, Si87 2.51, Si84 2.75, Ti76 2.60, Ti53 2.61, Ti75 2.81, Ti77 2.83", "Cl97": "H98 1.30, Ti75 2.67", "H98": "Cl97 1.30"}, "loewdin_charges_e": {"Si85": -0.21, "Si91": -0.26, "Cl97": -0.08, "H98": 0.26, "mean of all atoms": 0.07}, "work_function_eV": 3.7, "dipole_e_Å": 0.17, "other_bonds_since_the_reactants": "Ti75–Cl97 formed"}, {"state": "the path's end", "is": "a minimum", "energy_eV": -2.04, "lengths_Å": {"Cl97–H98": 2.71, "Si85–Cl97": 4.18, "Si91–H98": 1.56}, "stiff_vibrations_per_cm": [1749], "bonded_neighbours_Å": {"Si85": "Si62 2.40, Si89 2.60, Si94 2.74, Ti53 2.54, Ti78 2.59, Ti77 2.80, Ti75 2.81", "Si91": "H98 1.56, Si67 2.54, Si87 2.55, Si84 2.72, Ti53 2.61, Ti76 2.66, Ti75 2.72, Ti77 2.90", "Cl97": "Ti75 2.30", "H98": "Si91 1.56, Ti75 2.12"}, "loewdin_charges_e": {"Si85": -0.16, "Si91": -0.04, "Cl97": -0.39, "H98": -0.08, "mean of all atoms": 0.07}, "work_function_eV": 4.19, "dipole_e_Å": -0.26, "other_bonds_since_the_reactants": "Ti75–Cl97 and Ti75–H98 formed, and Si83–Si95 parted"}]}, "structures": {"about": "Positions in Å of the reacting groups and the atoms that hold them, with the vacuum along +z. The minima and saddles are r²SCAN+rVV10's. The slab is periodic in its plane, so two bonded atoms may be printed a cell apart.", "the path's start": "Ti53 7.18 4.69 10.34; Si62 8.06 2.06 10.27; Si67 6.31 7.31 10.26; Ti75 9.36 5.51 12.46; Ti76 5.76 8.63 12.39; Ti77 5.03 3.86 12.39; Ti78 8.60 0.73 12.39; Si84 8.50 8.21 12.46; Si85 7.69 3.16 12.40; Si87 4.14 6.28 12.39; Si89 10.21 3.06 12.37; Si91 6.65 6.20 12.38; Si94 5.85 1.17 12.47; Cl97 9.32 5.54 15.11; H98 8.18 4.94 15.28", "the saddle": "Ti53 7.18 4.68 10.34; Si62 8.07 2.05 10.26; Si67 6.31 7.31 10.27; Ti75 9.36 5.52 12.47; Ti76 5.76 8.63 12.39; Ti77 5.02 3.85 12.39; Ti78 8.60 0.74 12.39; Si84 8.50 8.20 12.46; Si85 7.69 3.16 12.38; Si87 4.12 6.28 12.39; Si89 10.21 3.06 12.38; Si91 6.63 6.18 12.41; Si94 5.85 1.17 12.47; Cl97 9.12 5.53 15.13; H98 7.84 5.51 14.89", "the path's end": "Ti53 7.17 4.69 10.34; Si62 8.06 2.07 10.25; Si67 6.32 7.30 10.26; Ti75 9.35 5.47 12.63; Ti76 5.80 8.63 12.38; Ti77 4.97 3.81 12.40; Ti78 8.59 0.77 12.41; Si84 8.44 8.22 12.47; Si85 7.70 3.21 12.34; Si87 4.18 6.28 12.43; Si89 10.29 3.03 12.37; Si91 6.72 6.13 12.48; Si94 5.84 1.19 12.44; Cl97 10.01 5.65 14.83; H98 7.54 5.64 13.71"}, "notes_on_the_results": {"doubts": ["This four-layer slab takes a slight (2×1) distortion, which is calculated and not a measured one. This clean face is metastable. ", "By the path's end, Si83–Si95 parted too. The search didn't ask for that, and the energies include it."]}, "run_times": ["search for the step's paths with the learned potential PET-MAD and D3(BJ) (98 atoms): 847 s on 16 vCPUs (Intel Xeon).", "starts for a second search with the learned potential PET-MAD and D3(BJ) (98 atoms): 303 s on 8 vCPUs (AMD EPYC).", "searches for saddles and their ends with a learned potential, and not DFT (98 atoms): 16 s on one shared H100.", "single points on a second search's paths with the learned potential PET-MAD and D3(BJ) (98 atoms): 143 s on 4 vCPUs (AMD EPYC).", "r²SCAN+rVV10 relaxation, with the learned potential PET-MAD choosing the steps, 7 runs (96 to 98 atoms): 201 to 527 s each on 16 vCPUs (AMD EPYC 9755, Intel Xeon, Intel Xeon Platinum 8488C).", "r²SCAN+rVV10 single point, with a search for lower electronic states, 10 runs (96 to 98 atoms): 958 to 1,730 s each on 16 vCPUs (AMD EPYC, AMD EPYC 9755, Intel Xeon, Intel Xeon 6975P-C, Intel Xeon Platinum 8488C).", "r²SCAN+rVV10 relaxation of a molecule in the DFT code, with the learned potential PET-MAD choosing the steps (2 atoms): 11 s on 8 vCPUs (AMD EPYC).", "r²SCAN+rVV10 single point of a molecule in the DFT code, with a search for lower electronic states, 2 runs (2 atoms): 14 to 20 s each on 8 vCPUs (AMD EPYC).", "r²SCAN+rVV10 search for saddles and their ends in the DFT code, with the learned potential PET-MAD choosing the steps (98 atoms): 3,443 s on 16 vCPUs (AMD EPYC).", "rev-vdW-DF2 single point, with a search for lower electronic states, 2 runs (96 to 98 atoms): 371 to 454 s each on 16 vCPUs (AMD EPYC 9755, Intel Xeon).", "RPBE single point, with a search for lower electronic states, 2 runs (96 to 98 atoms): 274 to 516 s each on 16 vCPUs (AMD EPYC, AMD EPYC 9755).", "r²SCAN+rVV10 single point, with a search for lower electronic states, 2 runs (96 to 98 atoms): 824 to 1,433 s each on 32 vCPUs (AMD EPYC 9755, Intel Xeon).", "rev-vdW-DF2 single point of a molecule in the DFT code, with a search for lower electronic states (2 atoms): 8 s on 8 vCPUs (AMD EPYC).", "RPBE single point of a molecule in the DFT code, with a search for lower electronic states (2 atoms): 5 s on 8 vCPUs (AMD EPYC).", "rev-vdW-DF2 single points on 3 structures in the DFT code, with a search for lower electronic states (98 atoms): 1,168 s on 16 vCPUs (AMD EPYC).", "RPBE single points on 3 structures in the DFT code, with a search for lower electronic states (98 atoms): 1,241 s on 16 vCPUs (AMD EPYC).", "r²SCAN+rVV10 single points on 3 structures in the DFT code, with a search for lower electronic states (98 atoms): 2,864 s on 32 vCPUs (Intel Xeon).", "r²SCAN+rVV10 force constants by finite differences in the DFT code, 4 runs (96 to 98 atoms): 1,239 to 2,066 s each on 16 vCPUs (AMD EPYC 9755, Intel Xeon 6975P-C).", "r²SCAN+rVV10 force constants by finite differences in the DFT code (2 atoms): 21 s on 8 vCPUs (AMD EPYC)."]}